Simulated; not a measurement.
{"formula": "MgI2·8H2O", "space_group": "Cmce", "property": "refractive index and optical absorption", "method": {"name": "r²SCAN+rVV10 by independent particles, moved to HSE06's gap, without excitons, local fields, phonons or spin–orbit coupling", "program": "dft", "known_error": "In our tests on three crystals of molecules or rare-gas atoms the refractive index was 6 to 9% too high, partly because their relaxed cells are denser than the measured ones."}, "notes": ["If p, d or f levels of I form a band edge, spin–orbit coupling mixes them, which can shrink the spread between polarisations.", "The onsets rest on HSE06's gap, which is too narrow in such crystals, and leave out excitons, which lower a real edge and so take back much of that error, or reverse it. In our two tests, that gap lay 0.3 and 0.4 eV above the measured edge of absorption.", "The remaining notes are on the crystal's structure and ground state.", "In a crystal of molecules, the gap in r²SCAN+rVV10 was typically 35 to 45% narrower than by G₀W₀ in our tests.", "With spin–orbit coupling a gap in r²SCAN+rVV10 is usually too narrow, so it needn't be nearer the real one than the gap without."], "caution": "Some of these results are doubtful; see the notes after them.", "structure": {"cell": {"a": 8.232, "b": 16.072, "c": 9.373}, "sites": [["Mg", "4a", 0, 0, 0], ["O", "8d", 0.2514, 0, 0], ["O", "8e", 0.25, 0.1524, 0.25], ["O", "8f", 0, 0.0437, 0.205], ["O", "8f", 0, 0.1182, 0.9211], ["H", "8f", 0, 0.1307, 0.8193], ["H", "8f", 0, 0.1717, 0.9698], ["H", "16g", 0.0939, 0.0791, 0.226], ["H", "16g", 0.1788, 0.0461, 0.5276], ["H", "16g", 0.2218, 0.1885, 0.3292], ["I", "8f", 0, 0.1801, 0.5637]], "relaxed_in": "r²SCAN+rVV10", "starting_structure": "a calculated one from the Materials Project"}, "values": {"refractive_index_at_long_wavelengths": 1.61, "electronic_permittivity": 2.6, "refractive_index_at_589_nm": 1.64, "refractive_index_at_589_nm_by_polarisation": {"along a": 1.62, "along b": 1.66, "along c": 1.63}, "birefringence_at_long_wavelengths": 0.038, "birefringence_at_589_nm": 0.038, "abbe_number": 34, "onset_of_direct_absorption_at_1_per_μm_eV": 5.18, "onset_above_band_gap_eV": 0.14, "onset_of_direct_absorption_at_10_per_μm_eV": 5.82, "direct_absorption_at_589_nm_per_μm": 0, "efficiency_of_an_ideal_solar_cell_0.5_μm_thick_by_direct_absorption_percent": 0.0}, "ground_state": {"method": "r²SCAN+rVV10", "program": "dft", "energy_above_hull_meV_per_atom": 3, "magnetic_order": "none"}, "notes_on_the_results": {"notes": ["Every transition is moved up by 0.66 eV, which makes the least direct gap 5.12 eV, as in HSE06. The band gap in HSE06 is 5.04 eV, and without phonons nothing is absorbed between the two.", "The transition across r²SCAN+rVV10's least direct gap, at Γ, is allowed: its Kane energy 2|p|²/m is 2.07 eV, as a mean over polarisations (6.2 along a, 0.00 along b and 0.00 along c). Another strong transition lies only 0.11 eV higher, and isn't counted.", "Some polarisation reaches 1 per μm at 5.13 eV, and at 5.51 eV all of them do, a spread of 0.38 eV. By axis, it is first reached at 5.13 eV along a, 5.51 eV along b and 5.25 eV along c.", "Up to 12 eV, the mean ε₂, smoothed by 0.1 eV, has peaks of 4.4 at 7.9 eV and 2.9 at 9.4 eV.", "Spin–orbit coupling, which is left out, narrows the least direct gap by 0.26 eV, and may move the onsets by as much."]}, "run_times": {"this_property": ["HSE06 single point with band energies (54 atoms, 12 k-points, bands at 3 k-points): 24 s on 16 vCPUs (AMD EPYC).", "r²SCAN+rVV10 single point with independent-particle optics (54 atoms, 36 k-points, 250 bands, k·p interpolation between the k-points): 34 s on 16 vCPUs (AMD EPYC).", "r²SCAN+rVV10 single point with independent-particle optics (54 atoms, 36 k-points, 1 k-point for the optics, 86 empty bands): 22 s on 16 vCPUs (AMD EPYC).", "Together these used 21 vCPU-minutes."]}}